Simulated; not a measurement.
{"formula": "IrGa", "space_group": "C2/m", "property": "orbital make-up of the electronic states", "method": {"name": "r²SCAN, with Löwdin's projections of the states", "program": "our DFT code", "known_error": "In our tests on 61 crystals, our DFT code and VASP agreed within 0.05 eV on a centre and 1 point on a share nine times in ten, but another choice of orbitals often changes a share by 10 to 60% of itself, and typically moves a centre by 0.1 eV, or by 0.3 for an early metal's d and 0.7 for a metal's p."}, "notes": ["Our DFT code projects the states on free atoms' orbitals, made orthogonal by Löwdin's method, and our own script averages over energy, so counts and shares are approximate.", "A shell's centre is the mean energy of the middle 80% of its filled states, over all its element's atoms, and its marks are the means around their 10% and 90% points. Its count includes its share of the bonds, so a formally empty shell has one too.", "Energies are from the Fermi level, and states are counted down to −12 eV, or −17 for Ga 4s and Ga 4p. A shell may have gaps between its marks, so its centre is a mean and needn't be a level. Weight in a distant band can pull a mark far out, and the centre too.", "Densities of states are of both spins, and are converged to about 5%, except beside narrow peaks and in dips. Those at the Fermi level are averaged over about 0.1 eV, so beside a steep edge they take in its tail.", "The rest of the states lies in shells that aren't named, such as most elements' outer s, or in no orbital, as between the atoms. Most metals' empty p shells aren't projected on, so their neighbours' counts and shares take in part of that weight.", "These states are calculated without spin–orbit coupling, which would split Ir 5d."], "caution": "The crystal's structure or ground state is in some doubt; see the notes after the results.", "structure": {"cell": {"a": 9.315, "b": 2.905, "c": 4.382, "beta": 106.94}, "sites": [["Ir", "4i", 0.1228, 0, 0.2958], ["Ga", "4i", 0.381, 0, 0.1992]], "relaxed_in": "r²SCAN", "starting_structure": "a calculated one from the Alexandria database"}, "values": {"filled_shells": {"Ir 5d": {"electrons_per_atom": 8.1, "centre_eV": -3.04, "lower_mark_eV": -5.8, "upper_mark_eV": -0.9}, "Ga 4s": {"electrons_per_atom": 1.0, "centre_eV": -7.69, "lower_mark_eV": -10.7, "upper_mark_eV": -3.0}, "Ga 4p": {"electrons_per_atom": 2.1, "centre_eV": -4.86, "lower_mark_eV": -9.2, "upper_mark_eV": -1.3}}, "states_at_the_fermi_level_per_eV_per_atom": 0.67, "mean_states_per_eV_per_atom_in_ranges_from_the_fermi_level": {"−1.5 to 0 eV": 0.64, "−0.3 to 0 eV": 0.75, "0 to 0.3 eV": 0.47, "0 to 1.5 eV": 0.3}, "shares_at_the_fermi_level_percent": {"Ir 5d": 76, "Ga 4p": 16, "Ga 4s": 4, "the rest": 4}, "states_at_the_fermi_level_per_eV_per_atom_of_its_element": {"Ir 5d": 1.02, "Ga 4s": 0.051, "Ga 4p": 0.21}}, "ground_state": {"method": "r²SCAN", "program": "our DFT code", "energy_above_hull_meV_per_atom": 66, "magnetic_order": "none"}, "notes_on_the_results": {"notes": ["Within 1.5 eV of the Fermi level the density of states, per eV and atom and averaged over about 0.1 eV, is highest (0.98) at the lower end of that range. Within 1.5 eV of the Fermi level it is lowest (0.20) at +1.35 eV.", "The remaining notes are on the crystal's structure and ground state.", "The crystal lies 66 meV per atom above another structure of this formula, one built by analogy with a form of ZrIr, in space group C2/m too but with its atoms arranged differently.", "Another structure of this formula, a measured one (COD 1523837) in space group Pm-3m, lies 56 meV per atom below the crystal."]}, "run_times": {"this_property": ["Our DFT code, r²SCAN single point with density of states (4 atoms, 1,521 k-points, 9,216-point k-mesh for the density of states): 43 s on 16 vCPUs (Intel Xeon)."]}}